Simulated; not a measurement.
{"formula": "AgF3", "space_group": "Pnma", "property": "magnetic ground state among collinear orders", "method": {"name": "r²SCAN", "program": "dft", "known_error": "On insulators without a U in our tests, it told rightly whether a magnet has a net moment or is an antiferromagnet in 124 of 135, missed measured ordered moments by 0.4 μB on average, and gave an order to 9 of 22 that really have none. Its competing phases and elements may have used any of our builds. Put on one zero, their energies agreed within 0.13 meV per atom in nine of ten, but about one magnetic run in fifty ended in another state."}, "notes": ["The moments are spins alone, and a site's is that within a sphere whose radius is about 0.4 of its atom's shortest bond."], "caution": "Some of these results are doubtful; see the notes after them.", "values": {"magnetic_order": "antiferromagnetic", "kind_of_order_is_decided_in_this_method": true, "net_moment_μB_per_formula_unit": 0.0, "site_moments_μB": {"Ag": [0.59, -0.59]}, "list_of_orders": [{"order": "the ground state's order (spins opposed in all of the Ag–Ag pairs at 3.96 Å)", "energy_meV_per_magnetic_atom": -56}, {"order": "spins opposed in 2/3 of the Ag–Ag pairs at 3.96 Å (0.2 μB on Ag)", "energy_meV_per_magnetic_atom": -5.4}, {"order": "no moments", "energy_meV_per_magnetic_atom": 0}]}, "structure": {"cell": {"a": 5.692, "b": 7.921, "c": 5.509}, "sites": [["Ag", "4a", 0, 0, 0], ["F", "4c", 0.0149, 0.25, 0.0894], ["F", "8d", 0.2076, 0.0446, 0.7047]], "relaxed_in": "r²SCAN", "starting_structure": "a calculated one from the Alexandria database"}, "ground_state": {"method": "r²SCAN", "program": "dft", "energy_above_hull_meV_per_atom": 0}, "notes_on_the_results": {"notes": ["By their coarse meshes of k-points, the list's energies can be several meV off.", "Spins are opposed in all of the Ag–Ag pairs at 3.96 Å and in none at 5.51 Å. The spins form alternating (110) layers, 2.3 Å apart. The pairs that F bridges at over 140° are Ag–F–Ag at 3.96 Å (152°), all opposed.", "This is the lowest state found from 26 collinear starts. The list's distances and energies, per Ag, are from rougher runs with fewer k-points, on one structure close to the final one. With the two compared states relaxed and with the full k-points, this state lies 36 meV per Ag below the state without moments. In the list, the states at −5.4 and 0 are metals.", "Without a U, the gap in r²SCAN of a compound with moments on an open d shell can be several times too narrow."]}}